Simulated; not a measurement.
{"fragment": "SiH2I", "formula": "SiH2I", "covered_by": "Cl*, 10 in the cell, or 8.1 a nm²", "face": "tetragonal MoSi₂(112)", "about": "Part of a network of reactions for the thermal atomic layer deposition of MoSi2 on itself. The slab was cut from the crystal at rev-vdW-DF2's lattice (a = 3.215, c = 7.867 Å), and is 8.3 Å thick, with its lowest 57% of atoms held and Si outermost. In rev-vdW-DF2 it had the lowest surface energy of 19 endings of 9 low-index faces that aren't polar, each in its smallest cell, at chemical potentials midway between those of the film's equilibria with its two neighbouring solids. In rev-vdW-DF2's tests of this slab with Cl, CO and an adatom, a finer k-mesh than the energies' moved an energy of adsorption by up to 0.02 eV (1.8%), a wider cell (where the site was the same) by 0.03 eV (2.3%), and more held layers by 0.09 eV (7.4%), where the percentages are of those energies' mean size. Its outer atoms shift off their symmetric places, in patterns that lie within 0.02 eV a cell of one another. The film is taken to be this form of the crystal, though it may grow in another, or be amorphous.", "method": "Plane-wave PAW DFT in our DFT code. rev-vdW-DF2 made the structures and vibrations, from starts that learned potentials proposed, and r²SCAN+rVV10, optB88-vdW and RPBE are single points on those structures. optB88-vdW is close kin to rev-vdW-DF2, so their agreement shows little. RPBE has no dispersion, so it binds large fragments too weakly, to the slab and to each other. A star marks what is adsorbed. Energies are electronic, with no zero-point energy unless they say so. PET-MAD ran with D3 dispersion. The slab is Mo24Si60, with its lowest 48 atoms held, in a cell of 1.24 nm² by 25 Å, with a dipole correction. Its k-mesh is 2×2 shifted for structures and 3×3 for energies, which are extrapolated from a Gaussian smearing of 0.2 eV. Each energy had a search for lower electronic states. rev-vdW-DF2's also tested for a magnet, and the other methods have spin only where it found one. In a bond or a structure the slab's atoms are marked (s) and the layer's (l), and z is from the slab's highest atom under the layer alone. Atoms count as bonded within 1.22 times the sum of their covalent radii plus 0.1 Å, and hollows of different stacking aren't told apart. Wavenumbers are with the slab held still, so by the reduced mass the stretch of a bond to one of its atoms is too low, by up to about half where that atom is much the lighter. The layer is held still too, so the stretch of a heavy atom's bond to one of its light atoms can be several times too low. The layer's copies are spectators, and whatever the equation names is added to them. Every structure has that same count, which stay whole on the slab but are arranged anew, and its energy is taken against the layer alone, as its own search arranged it, which needn't be the lowest way. What is added can squeeze the spectators into the rest of a small cell, which can cost more than on a wide face at this coverage. Only a metal atom that is added, bare or in a complex, may bond to spectators, and not if one of its ligands is their like. Any other bond to one counts as another species, and so as another step. Whether such a layer would form, or last at a process's temperature, isn't tested here.", "the_layer_alone_in_rev-vdW-DF2": {"copies_by_their_bonds": {"Cl to 1 Si": 7, "Cl to 1 Mo and 1 Si": 3}, "it_rebuilds_the_face": "It moves atoms of the slab by up to about 1.3 Å."}, "known_errors": ["Against 9 binding energies of H, O and small molecules on Ru, Rh and Ir, derived from measurements, the mean absolute error was 0.33 eV (29% of the mean size) in rev-vdW-DF2, 0.49 (43%) in r²SCAN+rVV10, 0.33 (29%) in optB88-vdW and 0.29 (25%) in RPBE. In rev-vdW-DF2, all of them were too strong. RPBE's error is mostly that of NH₃ and two alkanes, which it binds too weakly or not at all. In rev-vdW-DF2, 7 differences between them of over 0.2 eV (0.61 on average) were 25% off, and 100% had the right sign. So rev-vdW-DF2 missed our pass mark (0.2 eV and 25%, with differences under 50% off and 85% right in sign). Trends between faces are barely tested. No measured case had a halogen, a precursor or a large ligand, or was on Mo or a compound.", "That check is of clean faces. Among spectators only two values were checked, water's binding among O on Ru and CO's barrier to burning among O on Rh (with 0.44 of a layer, against the measured 0.5), and the mean absolute error was 0.18 eV (20% of the mean size) in rev-vdW-DF2, 0.33 (37%) in r²SCAN+rVV10, 0.18 (21%) in optB88-vdW and 0.27 (30%) in RPBE. These are too few for a pass.", "A lower arrangement may exist. A fragment that is no step's reactant has seldom had such a start.", "Of 161 random states and tops on covered faces, a search twice as long from another seed found one lower by over 0.1 eV for 29 (18%), by 1.12 eV at most, and only a higher one for 25. It found one for 1 of the 2 that had none.", "In 14 random cases with no spin in the narrower cells, VASP's r²SCAN+rVV10 gave the saddles' heights over their two ends within 0.008 eV of this program's on average (1.0% of their mean size), and 0.04 eV at worst."], "search": "The learned potential PET-MAD relaxed 124 starts, and then 64 changes to the lowest. Some were set aside, as it bonded to a spectator (15 starts); a spectator rose out of contact with the slab (14 starts); one of the slab's atoms left its site (5 starts); it broke up (2 starts). Another learned potential relaxed the lowest again. DFT relaxed 4 of the proposed structures.", "reaction": "SiH4(g) + HI(g) → SiH2I* + 1.5 H2(g)", "its_energy_eV": {"covered": {"r²SCAN+rVV10": -0.3, "optB88-vdW": -0.39, "RPBE": 0.84, "signs": "differ, but only by RPBE's"}, "clean": {"rev-vdW-DF2": -1.71, "r²SCAN+rVV10": -1.82, "optB88-vdW": -1.77, "RPBE": -1.13}}, "rise_from_the_clean_face_eV": {"r²SCAN+rVV10": 1.53, "optB88-vdW": 1.39, "RPBE": 1.97, "signs": "agree"}, "in_rev-vdW-DF2": {"bonded": "Si to 1 Si", "bonded_on_the_clean_face": "Si to 1 Si", "bonds_to_the_slab_Å": {"Si1–Si(s)": [2.41]}, "own_bonds_Å": {"Si1–H2": 1.48, "Si1–H3": 1.49, "Si1–I4": 2.47}, "bader_charge_e": 0.13, "bader_charges_e": {"Si1": 1.83, "H2": -0.61, "H3": -0.62, "I4": -0.48}, "work_function_eV": {"the_layer_alone": 5.72, "with_it": 5.65}, "wavenumbers_cm-1": "21 41 60 102 241 360 409 648 723 869 2137 2227", "to_the_nearest_spectators_Å": ["H2–Cl(l) 2.61", "Si1–Cl(l) 3.46", "Si1–Cl(l) 3.49"], "structure_Å": "Si1 0.00 0.00 1.83; H2 0.58 1.16 2.54; H3 -1.49 -0.03 1.95; I4 0.87 -1.95 3.07; Si(s) 0.39 0.11 -0.55; Cl(l) 0.86 3.52 1.46; Cl(l) 3.15 0.27 0.41; Cl(l) -1.76 -2.58 0.27"}, "notes_on_the_results": {"doubts": ["SiH2I*, with the layer, moves an atom of the slab by about 1.75 Å, so it doesn't simply lie on the face as that was cut."]}, "run_times": ["a search for a fragment's layers with the learned potential PET-MAD (102 atoms): 1,778 s on 16 vCPUs (AMD EPYC).", "anneals by molecular dynamics, and relaxations with a learned potential, and not DFT (94 atoms): 93 s on one shared H100.", "relaxations with a learned potential, and not DFT, 2 runs (94 to 98 atoms): 1 s each on one shared H100.", "rev-vdW-DF2 relaxation of a slab in our DFT code, 9 runs (94 to 98 atoms): 45 to 310 s each on 16 vCPUs (AMD EPYC, Intel Xeon).", "rev-vdW-DF2 single point on a slab in our DFT code, with a search for lower electronic states, 5 runs (94 to 98 atoms): 24 to 282 s each on 16 vCPUs (AMD EPYC, Intel Xeon).", "a search for a fragment's poses with the learned potential PET-MAD (88 atoms): 178 s on 16 vCPUs (AMD EPYC).", "a search for a fragment's poses among spectators with the learned potential PET-MAD (98 atoms): 623 s on 16 vCPUs (AMD EPYC).", "r²SCAN+rVV10 single point on a slab in our DFT code, with a search for lower electronic states, 3 runs (94 to 98 atoms): 91 to 249 s each on 16 vCPUs (AMD EPYC, Intel Xeon).", "optB88-vdW single point on a slab in our DFT code, with a search for lower electronic states, 3 runs (94 to 98 atoms): 32 to 83 s each on 16 vCPUs (AMD EPYC, Intel Xeon).", "RPBE single point on a slab in our DFT code, with a search for lower electronic states, 3 runs (94 to 98 atoms): 29 to 57 s each on 16 vCPUs (AMD EPYC, Intel Xeon).", "rev-vdW-DF2 force constants of an adsorbate by finite differences in our DFT code (98 atoms): 665 s on 16 vCPUs (Intel Xeon)."]}